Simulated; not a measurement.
{"step": "SiH3Cl* → SiH3* + Cl*", "covered_by": "F*, 24 in the cell, or 15.7 a nm²", "face": "TaSi₂(10-12)", "about": "Part of a network of reactions for the thermal atomic layer deposition of TaSi2 on itself. The slab was cut from the crystal at rev-vdW-DF2's lattice (a = 4.800, c = 6.586 Å), and is 7.6 Å thick, with its lowest 52% of atoms held and Si outermost. In rev-vdW-DF2 it had the lowest surface energy of 24 endings of 6 low-index faces that aren't polar, each in its smallest cell, at chemical potentials midway between those of the film's equilibria with its two neighbouring solids. In rev-vdW-DF2's tests of this slab with Cl, CO and an adatom, a finer k-mesh than the energies' moved an energy of adsorption by up to 0.009 eV (0.6%), a wider cell (where the site was the same) by 0.01 eV (0.7%), and more held layers by 0.06 eV (3.8%), where the percentages are of those energies' mean size.", "method": "Plane-wave PAW DFT in our DFT code. rev-vdW-DF2 made the structures and vibrations, from starts that learned potentials proposed, and r²SCAN+rVV10, optB88-vdW and RPBE are single points on those structures. optB88-vdW is close kin to rev-vdW-DF2, so their agreement shows little. RPBE has no dispersion, so it binds large fragments too weakly, to the slab and to each other. A star marks what is adsorbed. Energies are electronic, with no zero-point energy unless they say so. PET-MAD ran with D3 dispersion. The slab is Ta27Si60, with its lowest 45 atoms held, in a cell of 1.53 nm² by 27.5 Å, with a dipole correction. Its k-mesh is 2×2 shifted for structures and 3×3 shifted for energies, which are extrapolated from a Gaussian smearing of 0.2 eV. Each energy had a search for lower electronic states. rev-vdW-DF2's also tested for a magnet, and the other methods have spin only where it found one. In a bond or a structure the slab's atoms are marked (s) and the layer's (l), and z is from the slab's highest atom under the layer alone. Atoms count as bonded within 1.22 times the sum of their covalent radii plus 0.1 Å, and hollows of different stacking aren't told apart. Wavenumbers are with the slab held still, so by the reduced mass the stretch of a bond to one of its atoms is too low, by up to about half where that atom is much the lighter. The layer is held still too, so the stretch of a heavy atom's bond to one of its light atoms can be several times too low. The layer's copies are spectators, and whatever the equation names is added to them. Every structure has that same count, which stay whole on the slab but are arranged anew, and its energy is taken against the layer alone, as its own search arranged it, which needn't be the lowest way. What is added can squeeze the spectators into the rest of a small cell, which can cost more than on a wide face at this coverage. Only a metal atom that is added, bare or in a complex, may bond to spectators, and not if one of its ligands is their like. Any other bond to one counts as another species, and so as another step. Whether such a layer would form, or last at a process's temperature, isn't tested here. Each reactant and product is at its lowest found, in a cell of its own with the whole layer. But SiH3Cl* was sought by landing the free molecule, so a lower form may lie behind a barrier. A path may pass through such a form, and the values still count from the given one.", "the_layer_alone_in_rev-vdW-DF2": {"copies_by_their_bonds": {"F to 1 Si": 12, "F to 1 Si and 1 Ta": 11, "F to 2 Si": 1}, "it_rebuilds_the_face": "It moves atoms of the slab by up to about 1.8 Å."}, "search": "The learned potential PET-MAD began 18 scans and 40 guesses with the bonds half made, tried tops in 112 further arrangements of the spectators, and refined the lowest.", "known_errors": ["Against 15 barriers of small molecules on Ru, Rh, Ir and NiAl, derived from measurements (three are those of functionals that match molecular beams, one of them RPBE), the mean absolute error was 0.41 eV (46% of the mean size) in rev-vdW-DF2, 0.50 (55%) in r²SCAN+rVV10, 0.35 (39%) in optB88-vdW and 0.16 (18%) in RPBE. On average rev-vdW-DF2 put the 7 from the gas 0.56 eV (77%) too low, the 5 splittings on the surface 0.29 eV (31%) too low and the 3 recombinations 0.28 eV (22%) too high. In rev-vdW-DF2, 29 differences between them of over 0.2 eV (0.87 on average) were 58% off, and 86% had the right sign. So rev-vdW-DF2 missed our pass mark (0.2 eV and 25%, with differences under 50% off and 85% right in sign). RPBE met it. Trends between faces are barely tested. No measured case had a halogen, a precursor or a large ligand, or was on Mo or a silicide.", "That check is of clean faces. Among spectators only two values were checked, water's binding among O on Ru and CO's barrier to burning among O on Rh (with 0.44 of a layer, against the measured 0.5), and the mean absolute error was 0.18 eV (20% of the mean size) in rev-vdW-DF2, 0.33 (37%) in r²SCAN+rVV10, 0.18 (21%) in optB88-vdW and 0.27 (30%) in RPBE. These are too few for a pass.", "A lower arrangement may exist. A fragment that is no step's reactant has seldom had such a start.", "Of 161 random states and tops on covered faces, a search twice as long from another seed found one lower by over 0.1 eV for 29 (18%), by 1.12 eV at most, and only a higher one for 25. It found one for 1 of the 2 that had none.", "In 14 random cases with no spin in the narrower cells, VASP's r²SCAN+rVV10 gave the saddles' heights over their two ends within 0.008 eV of this program's on average (1.0% of their mean size), and 0.04 eV at worst."], "outcome": "Its barrier is unknown, which doesn't show that the step is slow. At the top that was found, a spectator had reacted or been pushed off, or an atom of the slab had left its site. That may mean that the layer leaves it no room or reacts with it, or only that the search failed.", "reaction_energy_eV": {"covered": {"r²SCAN+rVV10": 0.35, "optB88-vdW": 0.35, "RPBE": 1.07, "signs": "agree"}, "clean": {"rev-vdW-DF2": -0.52, "r²SCAN+rVV10": -0.61, "optB88-vdW": -0.6, "RPBE": -0.4}}, "notes": ["SiH3Cl* is bound differently on the clean face (Si to 1 Si and 2 Ta; H to 1 Ta (×2)), so the two faces' values are of unlike states."], "doubts": ["Some of these results are doubtful; see the notes after them."], "notes_on_the_results": {"doubts": ["SiH3Cl*, with the layer, moves an atom of the slab by about 1.81 Å, so it doesn't simply lie on the face as that was cut.", "In rev-vdW-DF2 1 of 6 starts of SiH3Cl* didn't stay as they were. The lowest of those became SiH2Cl* + H*, 0.73 eV above the given state, which may be short-lived.", "On PET-MAD 30 of 112 starts of SiH3Cl* broke up, so it may split where it reaches the slab, as most of those starts put it in a ready hole in the layer. Its state is only the lowest that stayed whole.", "On PET-MAD 7 of 40 starts of SiH3Cl* on the clean face broke up, so it may split as it lands. Its state is only the lowest that stayed whole.", "Cl*, with the layer, moves an atom of the slab by about 1.98 Å, so it doesn't simply lie on the face as that was cut.", "SiH3*, with the layer, moves an atom of the slab by about 1.81 Å, so it doesn't simply lie on the face as that was cut."]}, "run_times": ["a search for a fragment's layers with the learned potential PET-MAD (123 atoms): 4,101 s on 16 vCPUs (AMD EPYC).", "anneals by molecular dynamics, and relaxations with a learned potential, and not DFT (111 atoms): 147 s on one shared H100.", "relaxations with a learned potential, and not DFT (111 atoms): 2 s on one shared H100.", "rev-vdW-DF2 relaxation of a slab in our DFT code, 4 runs (111 atoms): 88 to 185 s each on 16 vCPUs (AMD EPYC).", "rev-vdW-DF2 single point on a slab in our DFT code, with a search for lower electronic states, 4 runs (111 to 116 atoms): 29 to 626 s each on 16 vCPUs (AMD EPYC, Intel Xeon).", "a search for a fragment's poses with the learned potential PET-MAD (92 atoms): 499 s on 16 vCPUs (AMD EPYC).", "a search for a step's saddles with the learned potential PET-MAD, 2 runs (92 to 116 atoms): 617 to 3,067 s each on 16 vCPUs (AMD EPYC, Intel Xeon).", "a search for a fragment's poses among spectators with the learned potential PET-MAD (116 atoms): 2,934 s on 16 vCPUs (Intel Xeon).", "rev-vdW-DF2 search for a saddle and its ends in our DFT code, with the learned potential PET-MAD choosing the steps (116 atoms): 1,835 s on 16 vCPUs (Intel Xeon).", "r²SCAN+rVV10 single point on a slab in our DFT code, with a search for lower electronic states, 2 runs (111 to 116 atoms): 241 to 518 s each on 16 vCPUs (AMD EPYC, Intel Xeon).", "optB88-vdW single point on a slab in our DFT code, with a search for lower electronic states, 2 runs (111 to 116 atoms): 70 to 123 s each on 16 vCPUs (AMD EPYC, Intel Xeon).", "RPBE single point on a slab in our DFT code, with a search for lower electronic states, 2 runs (111 to 116 atoms): 53 to 65 s each on 16 vCPUs (AMD EPYC).", "rev-vdW-DF2 force constants of an adsorbate by finite differences in our DFT code (116 atoms): 628 s on 16 vCPUs (AMD EPYC)."]}